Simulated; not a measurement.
{"formula": "C10H12Br10S8", "space_group": "P-1", "property": "relaxed structure and formation energy", "method": {"name": "r²SCAN+rVV10", "program": "dft", "known_error": "On molecular and organic crystals with hydrogen in our tests, none with a Hubbard U, it put 14 formation energies 0.1 eV per atom below their measured enthalpies, and made volumes 5% too small, on average."}, "notes": ["The hull is built from a list of measured and predicted phases of these elements, in the same method. Most of those were relaxed by a learned potential and then loosely by DFT, which in a few left the potential's cell as it was.", "The formation energy leaves out zero-point energy, which matters with so much hydrogen.", "The cohesive energy is relative to free atoms, and not to free molecules.", "An organic compound can lie far above the hull and still keep, since its bonds change only over high barriers.", "The groups are judged by their atoms' distances, and leave out bonds to metals.", "A label such as C1 counts that element's sites, in the structure's order.", "The formation energy is relative to graphite, H₂ molecules, orthorhombic S₈ and solid Br₂.", "Our list of phases has no other structure of this formula, so none was compared."], "caution": "Some of these results are doubtful; see the notes after them.", "values": {"formation_energy_eV_per_atom": -0.004, "energy_above_hull_meV_per_atom": 146, "cohesive_energy_eV_per_atom": 3.62, "band_gap_eV": 1.33, "gap_is_direct": false, "least_direct_gap_eV": 1.4, "density_g_per_cm3": 2.75, "volume_Å3_per_atom": 17.93, "magnetic_order": "none", "covalent_groups_of_non_metals_per_formula_unit": {"C5H6BrS4": 2, "Br2": 1, "Br3": 2}, "dimensions_of_bonding": 0, "is_polar": false, "nearest_neighbours_Å": {"C–H": 1.09, "C–C": 1.39, "C–S": 1.68, "C–Br": 1.85, "Br–Br": 2.39}, "neighbours": {"C1 and C3": "3 H at 1.09 Å and 1 S at 1.80 to 1.81 Å", "C2": "2 S at 1.68 Å (117° apart) and 1 Br at 1.85 Å", "C4 and C5": "1 C at 1.39 Å and 2 S at 1.72 to 1.73 Å", "H1, H2, H3, H4, H5 and H6": "1 C at 1.09 Å", "S1, S2, S3 and S4": "2 C at 1.68 to 1.81 Å (96 to 101° apart)", "Br1": "1 C at 1.85 Å", "Br2": "2 Br at 2.39 and 3.08 Å (172° apart)", "Br3": "2 Br at 2.58 and 3.08 Å (118° apart)", "Br4": "2 Br at 2.53 and 2.58 Å (178° apart)", "Br5": "1 Br at 2.53 Å"}, "lowest_mixture_of_other_formulas": [{"formula": "HBr", "space_group": "Cmc2_1", "share_of_atoms": 0.45, "formation_energy_eV_per_atom": -0.264, "structure_is_from": "the Materials Project"}, {"formula": "C", "share_of_atoms": 0.25}, {"formula": "S", "share_of_atoms": 0.175}, {"formula": "H3SBr", "space_group": "R3m", "share_of_atoms": 0.125, "formation_energy_eV_per_atom": -0.253, "structure_is_from": "OQMD"}], "energy_above_that_mixture_meV_per_atom": 146}, "measured": ["Measured at 150 K: a = 6.487 Å, b = 7.040 Å, c = 17.166 Å, α = 84.06°, β = 80.96° and γ = 69.20° (Bricklebank et al., Journal of the Chemical Society Dalton Transactions, 1999; COD 7027473). The relaxed volume is 0.8% smaller. In the measured cell, the relaxed fractional coordinates put every atom but H within 0.14 Å of its measured place, and every H within 0.34 Å. A measured place of H is often rough, above all where it was found with X-rays, which hardly see H and put it too near the atom that it is bonded to.", "Measured: volume 18.07 Å³/atom (150 K, diffraction)."], "structure": {"cell": {"a": 6.44, "b": 7.022, "c": 17.206, "alpha": 82.95, "beta": 80.71, "gamma": 69.42}, "sites": [["C", "2i", 0.0996, 0.2459, 0.4609], ["C", "2i", 0.262, 0.9015, 0.7267], ["C", "2i", 0.2744, 0.3725, 0.0782], ["C", "2i", 0.3237, 0.2768, 0.3132], ["C", "2i", 0.356, 0.2951, 0.2314], ["H", "2i", 0.065, 0.704, 0.5043], ["H", "2i", 0.1533, 0.0825, 0.4539], ["H", "2i", 0.1427, 0.4416, 0.0406], ["H", "2i", 0.2178, 0.2823, 0.4902], ["H", "2i", 0.4014, 0.445, 0.0625], ["H", "2i", 0.3437, 0.2087, 0.0719], ["S", "2i", 0.0638, 0.3871, 0.3661], ["S", "2i", 0.1385, 0.4252, 0.1771], ["S", "2i", 0.372, 0.8117, 0.8115], ["S", "2i", 0.4384, 0.8486, 0.643], ["Br", "2i", 0.0347, 0.9368, 0.2746], ["Br", "2i", 0.152, 0.9202, 0.0379], ["Br", "2i", 0.4166, 0.2697, 0.8833], ["Br", "2i", 0.4531, 0.3129, 0.731], ["Br", "2i", 0.4952, 0.6459, 0.4186]], "relaxed_in": "r²SCAN+rVV10", "before_relaxation": {"source": "a measured one from the Crystallography Open Database", "space_group": "P-1", "cell": {"a": 6.487, "b": 7.04, "c": 17.166, "alpha": 84.06, "beta": 80.96, "gamma": 69.2}, "sites": [["C", "2i", 0.0881, 0.2426, 0.456], ["C", "2i", 0.2663, 0.891, 0.7253], ["C", "2i", 0.273, 0.3727, 0.0816], ["C", "2i", 0.3267, 0.2863, 0.3135], ["C", "2i", 0.3596, 0.3024, 0.2331], ["H", "2i", 0.0561, 0.7268, 0.5135], ["H", "2i", 0.1441, 0.1022, 0.4433], ["H", "2i", 0.1626, 0.3964, 0.047], ["H", "2i", 0.1876, 0.2677, 0.4862], ["H", "2i", 0.3596, 0.4586, 0.0643], ["H", "2i", 0.3685, 0.2328, 0.0807], ["S", "2i", 0.0673, 0.3993, 0.3676], ["S", "2i", 0.1402, 0.4289, 0.1791], ["S", "2i", 0.3724, 0.8076, 0.81], ["S", "2i", 0.4373, 0.8363, 0.6424], ["Br", "2i", 0.0319, 0.9467, 0.2747], ["Br", "2i", 0.147, 0.9219, 0.0368], ["Br", "2i", 0.4071, 0.2744, 0.8806], ["Br", "2i", 0.4484, 0.305, 0.7298], ["Br", "2i", 0.4986, 0.6642, 0.4185]]}}, "notes_on_the_results": {"notes": ["DFT reaches this structure both by itself and after a learned potential has taken the relaxation's first steps. No distortion of lower symmetry was looked for, except any that an order of spins or orbitals brings, so the crystal may be unstable against one.", "The strongest bonds, judged by their lengths, form separate C₅H₆S₄Br, Br₃ and Br₂ groups, and the shortest contact between those is H–H at 2.34 Å. That joins two of one kind. Between atoms other than H it is Br–Br at 3.08 Å.", "The relaxed crystal is itself among the listed phases, and the Materials Project or the COD lists a sample in its space group.", "No moments survive from a start with parallel spins.", "The band gap is indirect, from the zone-boundary point k = (0, 0.5, 0.5) to a point near k = (0.24, 0, 0.24). The least direct gap lies at the zone-boundary point k = (0, 0.5, 0). Here k is in the reciprocal axes of the conventional cell.", "In our tests on crystals of molecules, so narrow a gap in r²SCAN+rVV10 was typically 25 to 40% narrower than HSE06's, which may itself be too narrow."]}, "run_times": {"relaxation_and_ground_state": ["The learned potential PET-MAD, first guess at the structure, which DFT may not use (40 atoms): 22 s on 4 vCPUs (Intel Xeon).", "r²SCAN+rVV10 single point, 2 runs (40 atoms, 16 k-points, spin-polarised): 44 s to 2.0 min each on 16 vCPUs.", "r²SCAN+rVV10 relaxation, 5 runs (40 atoms): from 53 s (16 k-points, 2 steps) to 14 min (16 k-points, 29 steps) on 16 vCPUs, summing to 24 min.", "r²SCAN+rVV10 single point with band energies, 2 runs (40 atoms, 16 k-points): 22 s (bands at 69 k-points) and 63 s (bands at 75 k-points) on 16 vCPUs (AMD EPYC).", "Together these used 7.5 vCPU-hours."]}}